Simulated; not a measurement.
{"formula": "Tl2HgSnCl4", "space_group": "C2/m", "property": "Bader charges", "method": {"name": "r²SCAN+rVV10, with Bader's analysis of the density", "program": "our DFT code", "known_error": "In our tests on over 100 crystals, our DFT code's and VASP's mean charges of an element differed by 0.01 e in the median, and by about 0.3 e at most, in perchlorates, where our DFT code's match a calculation with all the electrons."}, "notes": ["A Bader charge is not an oxidation state: in a salt it's usually smaller, and in an alloy it also counts how the atoms share the space.", "Our own script averages the atoms' charges, and gives any maximum of the density on a bond between two like atoms of a non-metal or metalloid to those atoms.", "The values leave out spin–orbit coupling.", "The remaining notes are on the crystal's structure and ground state.", "Without spin–orbit coupling, the gap in r²SCAN+rVV10 of a halide of Tl or Pb is typically about 10% too narrow.", "With spin–orbit coupling a gap in r²SCAN+rVV10 is usually too narrow, so it needn't be nearer the real one than the gap without."], "values": {"mean_charges_e": {"Tl": 0.71, "Hg": 0.04, "Sn": 1.34, "Cl": -0.7}, "mean_basin_volumes_Å3": {"Tl": 28.2, "Hg": 33.7, "Sn": 22.2, "Cl": 29.9}}, "structure": {"cell": {"a": 12.806, "b": 4.343, "c": 8.909, "beta": 110.51}, "sites": [["Tl", "4i", 0.3072, 0, 0.7966], ["Hg", "2a", 0, 0, 0], ["Sn", "2d", 0, 0.5, 0.5], ["Cl", "4i", 0.1252, 0, 0.4369], ["Cl", "4i", 0.3544, 0, 0.18]], "relaxed_in": "r²SCAN+rVV10", "starting_structure": "a calculated one from the Alexandria database"}, "ground_state": {"method": "r²SCAN+rVV10", "program": "our DFT code", "energy_above_hull_meV_per_atom": 57, "magnetic_order": "none"}, "run_times": {"this_property": ["Our DFT code, r²SCAN+rVV10 single point with Bader charges (8 atoms, 200 k-points): 33 s on 4 vCPUs (Intel Xeon)."]}}